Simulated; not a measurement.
{"formula": "C12H13ClN2O3", "space_group": "P2_1", "property": "Bader charges", "method": {"name": "r²SCAN+rVV10, with Bader's analysis of the density", "program": "our DFT code", "known_error": "In our tests on over 100 crystals, our DFT code's and VASP's mean charges of an element differed by 0.01 e in the median, and by about 0.3 e at most, in perchlorates, where our DFT code's match a calculation with all the electrons."}, "notes": ["Sites are numbered by element in the order of the structure's list, and are given only where an element's atoms differ by 0.05 e or more.", "A Bader charge is not an oxidation state: in a salt it's usually smaller, and in an alloy it also counts how the atoms share the space.", "Our own script averages the atoms' charges, and gives any maximum of the density on a bond between two like atoms of a non-metal or metalloid to those atoms.", "The remaining notes are on the crystal's structure and ground state.", "In a crystal of molecules, the gap in r²SCAN+rVV10 was typically 35 to 45% narrower than by G₀W₀ in our tests."], "values": {"mean_charges_e": {"C": 0.19, "H": 0.04, "O": -0.67, "N": -0.3, "Cl": -0.09}, "charges_of_unlike_sites_e": {"C1": -0.05, "C2": -0.05, "C3": -0.05, "C4": -0.05, "C5": 0.4, "C6": 1.38, "C7": -0.05, "C8": -0.03, "C9": 0.03, "C10": 0.66, "C11": 0.02, "C12": 0.02, "H1": 0.07, "H2": 0.06, "H3": 0.05, "H4": 0.05, "H5": 0.06, "H6": 0.05, "H7": 0.04, "H8": 0.01, "H9": 0.04, "H10": 0.02, "H11": 0.0, "H12": -0.01, "H13": 0.03, "O1": -1.16, "O2": -0.35, "O3": -0.5, "N1": -0.57, "N2": -0.03}, "mean_basin_volumes_Å3": {"C": 9.2, "H": 6.8, "O": 14.8, "N": 11.3, "Cl": 28.6}}, "structure": {"cell": {"a": 7.399, "b": 10.75, "c": 7.53, "beta": 90.91}, "sites": [["C", "2a", 0.0273, 0, 0.3324], ["C", "2a", 0.0316, 0.8734, 0.3715], ["C", "2a", 0.1099, 0.2975, 0.6848], ["C", "2a", 0.1195, 0.5498, 0.76], ["C", "2a", 0.123, 0.9259, 0.885], ["C", "2a", 0.16, 0.4305, 0.2568], ["C", "2a", 0.2574, 0.3482, 0.7763], ["C", "2a", 0.2656, 0.4752, 0.8132], ["C", "2a", 0.2708, 0.0154, 0.938], ["C", "2a", 0.3123, 0.483, 0.3462], ["C", "2a", 0.4223, 0.9473, 0.0375], ["C", "2a", 0.4264, 0.535, 0.9043], ["H", "2a", 0.0673, 0.8773, 0.9994], ["H", "2a", 0.1055, 0.1986, 0.657], ["H", "2a", 0.1386, 0.0597, 0.3736], ["H", "2a", 0.1211, 0.6485, 0.7905], ["H", "2a", 0.1445, 0.8346, 0.4455], ["H", "2a", 0.1703, 0.8577, 0.7882], ["H", "2a", 0.2148, 0.0889, 0.0215], ["H", "2a", 0.3233, 0.06, 0.8187], ["H", "2a", 0.3674, 0.2877, 0.8178], ["H", "2a", 0.3668, 0.9013, 0.1546], ["H", "2a", 0.3793, 0.5886, 1.0187], ["H", "2a", 0.4759, 0.8729, 0.9535], ["H", "2a", 0.4825, 0.6045, 0.8139], ["O", "2a", 0.0223, 0.497, 0.1994], ["O", "2a", 0.3388, 0.2784, 0.3211], ["O", "2a", 0.4296, 0.8829, 0.5388], ["N", "2a", 0.1758, 0.3097, 0.2407], ["N", "2a", 0.423, 0.3903, 0.3866], ["Cl", "2a", 0.3624, 0.6308, 0.3976]], "relaxed_in": "r²SCAN+rVV10", "starting_structure": "a measured one from the Crystallography Open Database"}, "ground_state": {"method": "r²SCAN+rVV10", "program": "our DFT code", "energy_above_hull_meV_per_atom": 403, "magnetic_order": "none"}, "notes_on_the_results": {"notes": ["The basins leave out 2% of the cell, where the density is under 0.001 electrons per bohr³."]}, "run_times": {"this_property": ["Our DFT code, r²SCAN+rVV10 single point with Bader charges (62 atoms, 72 k-points): 68 s on 16 vCPUs (Intel Xeon)."]}}